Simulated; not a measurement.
{"formula": "Cu6Au5In", "space_group": "Cmmm", "property": "Mössbauer parameters", "of": {"nucleus": "197Au"}, "method": {"name": "r²SCAN", "program": "dft", "known_error": "Those of linear gold(I) were 11 to 38% too small, and those of square-planar gold(III) up to 1.9 mm/s off, most of all where the measured one is near zero."}, "notes": ["Spin–orbit coupling is left out, which can move the gradients at and beside Au and In. In our tests it moved some heavy elements' by next to nothing, and Bi's in Bi₂Se₃ by over half."], "caution": "Some of these results are doubtful; see the notes after them.", "structure": {"cell": {"a": 4.073, "b": 12.233, "c": 7.133}, "sites": [["Cu", "4k", 0, 0, 0.2427], ["Cu", "8n", 0, 0.3307, 0.2471], ["Au", "2b", 0.5, 0, 0], ["Au", "4i", 0, 0.1666, 0], ["Au", "4j", 0, 0.165, 0.5], ["In", "2c", 0.5, 0, 0.5]], "relaxed_in": "r²SCAN", "starting_structure": "a calculated one from the Alexandria database"}, "values": {"sites": {"Au1": {"isomer_shift_mm_per_s": null, "quadrupole_splitting_mm_per_s": 0.77, "Vzz_1e21_V_per_m2": 7.24, "asymmetry": 0.16, "Vzz_axis": "along c"}, "Au2": {"isomer_shift_mm_per_s": null, "quadrupole_splitting_mm_per_s": 0.75, "Vzz_1e21_V_per_m2": 7.02, "asymmetry": 0.11, "Vzz_axis": "along c"}, "Au3": {"isomer_shift_mm_per_s": null, "quadrupole_splitting_mm_per_s": null}}}, "ground_state": {"method": "r²SCAN", "program": "dft", "energy_above_hull_meV_per_atom": 30, "magnetic_order": "none"}, "notes_on_the_results": {"notes": ["The parameters are for atoms at rest. Velocities are for the γ ray of 77.3 keV. The splitting has the sign of eQVzz, for the ground level's tabulated quadrupole moment Q of +547 mb (Stone, IAEA, INDC(NDS)-0833, 2021). A site's number counts its element's sites in the structure's order.", "At Au1 the isomer shift comes out as +1.49 mm/s.", "At Au1, a coarser mesh of k-points changes the quadrupole splitting by 0.05 mm/s.", "At Au2 the isomer shift comes out as +1.51 mm/s.", "At Au2, a coarser mesh of k-points changes the quadrupole splitting by 0.06 mm/s.", "At Au3 the isomer shift comes out as +1.94 mm/s.", "At Au3 the calculation gives a quadrupole splitting of −0.05 mm/s, from Vzz = −0.42 along b and η = 0.68 (a coarser mesh of k-points changes it by 0.11 mm/s), with Vzz in 10²¹ V/m². The mesh changes the quadrupole splitting by more than its size, so it isn't given as a value.", "By Löwdin's projections in the DFT code, Au1's d orbitals hold 9.75 electrons, and dxy + dx²−y² − (dxz + dyz)/2 − dz² is 0.00, with z along the axis of Vzz; Au2's d orbitals hold 9.76 electrons, and dxy + dx²−y² − (dxz + dyz)/2 − dz² is −0.01, with z along the axis of Vzz; Au3's d orbitals hold 9.73 electrons, and dxy + dx²−y² − (dxz + dyz)/2 − dz² is +0.01, with z along the axis of Vzz. These counts move charge from anions to cations, so they compare only between sites with like neighbours, and to about 0.03 electron. A positive imbalance makes Vzz more positive, but uneven p orbitals, which aren't counted, often outweigh it.", "The isomer shift is against a source in Pt, from the density at the nucleus by a straight line that is fitted to the measured shifts of 12 sites. It misses those by nearly a fifth of their range, so the shift isn't given as a value.", "The remaining notes are on the crystal's structure and ground state.", "The crystal's relaxation began in space group P2/m with 12 atoms in the primitive cell, and ended within 0.03 Å of the higher symmetry of space group Cmmm."]}, "run_times": {"this_property": ["r²SCAN single point with electric field gradients (12 atoms, 1,120 k-points): 56 s on 4 vCPUs (Intel Xeon).", "r²SCAN single point with electric field gradients on a coarser k-mesh as a check (12 atoms, 480 k-points): 63 s on 4 vCPUs (Intel Xeon).", "r²SCAN single point (12 atoms, 480 k-points): 64 s on 4 vCPUs (AMD EPYC).", "Together these used 12 vCPU-minutes."]}}